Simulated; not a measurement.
{"formula": "AgGaTe2", "space_group": "I-42d", "property": "vacancy", "of": {"defect": "Te vacancy", "charge": 0}, "method": {"name": "r²SCAN+rVV10 supercell, relaxed in a fixed cell", "program": "dft", "known_error": "In 25 pure metals the vacancy's energy was 0.3 eV from the measured one on average and up to 1.1 eV off, and five vacancies other than O's in compounds with a gap were 0.2 to 1.1 eV too low; no alloy or metallic compound was checked, and of magnetic compounds only two oxides, whose O vacancies were 0.3 and 0.9 eV too high."}, "notes": ["It is in a supercell of 64 atoms that repeats every 12.7 Å.", "In the compound the chemical potential of Te is at most its element's, and wherever it is lower, the vacancy costs less by as much.", "Only the neutral defect was calculated, though in a crystal with a gap a charged one may cost less.", "The values leave out spin–orbit coupling.", "The remaining notes are on the crystal's structure and ground state.", "r²SCAN+rVV10 puts Cu's and Ag's filled d levels too high, so such a compound's gap is typically 0.6 to 1.1 eV too narrow, and can close.", "With spin–orbit coupling a gap in r²SCAN+rVV10 is usually too narrow, so it needn't be nearer the real one than the gap without."], "caution": "The crystal's structure or ground state is in some doubt; see the notes after the results.", "structure": {"cell": {"a": 6.327, "c": 12.049}, "sites": [["Ag", "4a", 0, 0, 0], ["Ga", "4b", 0, 0, 0.5], ["Te", "8d", 0.2685, 0.25, 0.125]], "relaxed_in": "r²SCAN+rVV10", "starting_structure": "a measured one from the Crystallography Open Database"}, "values": {"formation_energy_with_its_atom_put_in_its_element_eV": 2.42, "the_same_with_no_atom_moved_eV": 3.51, "element_as": "trigonal Te (space group P3_121)", "change_of_net_moment_muB": 0.0}, "ground_state": {"method": "r²SCAN+rVV10", "program": "dft", "energy_above_hull_meV_per_atom": 0, "magnetic_order": "none"}, "notes_on_the_results": {"notes": ["Relaxing moves the nearest atoms: 2 Ga by 0.22 to 0.42 Å inwards; 2 Ag by 0.01 to 2.05 Å inwards. The distances that shorten by 0.4 Å or more, to under 3.6 Å, are 1 Ag–Ga from 4.47 to 2.63 Å, 1 Ag–Ga from 4.37 to 2.65 Å and 1 Ag–Ag from 4.37 to 2.96 Å.", "The crystal's gap in r²SCAN+rVV10 is 0.78 eV, and the vacancy leaves 2.0 empty states in it, about 0.3 eV above the valence band. Its filled levels lie in the valence band or near it, so any electrons that it frees lie that low, which doesn't rule out a deep donor.", "A learned potential (PET-OMat) gave DFT its first guess. It also pushed the atoms around this vacancy to look for other minima, and found two low ones. One of those led DFT to the form that counts. Such a search can miss a still lower one. Also relaxed: the same site from another pushed guess, 0.04 eV higher (its largest move is Ag's 1.43 Å and its shortest new contact is Ag–Ag at 2.71 Å); the same site from its first guess, 0.21 eV higher (its largest move is Ga's 0.77 Å and its shortest new contact is Ga–Ga at 2.83 Å).", "The remaining notes are on the crystal's structure and ground state.", "Learned potentials relaxed some other structures of this formula and put them higher, and DFT didn't calculate them, so one may still be lower."]}, "run_times": {"this_property": ["The learned potential PET-OMat, relaxations of a supercell with a vacancy (63 atoms, 1 defect position): 97 s on 16 vCPUs (AMD EPYC).", "r²SCAN+rVV10 relaxation in a fixed cell, 5 runs (9 k-points): from 68 s (63 atoms, 6 steps) to 3.5 min (63 atoms, 9 steps) on 16 vCPUs (AMD EPYC), summing to 10 min.", "r²SCAN+rVV10 single point, 11 runs (63 atoms): from 44 s (9 k-points) to 3.1 min (3×3×3 k-mesh) on 16 vCPUs, summing to 20 min.", "r²SCAN+rVV10 single point (8 atoms, 72 k-points): 6 s on 4 vCPUs (AMD EPYC 9R45).", "Together these used 8.6 vCPU-hours.", "Its runs, timed or not, include those on the perfect crystal, but not any shared ones behind its element's energy."]}}